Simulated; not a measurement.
{"formula": "Rh5Sn2Ge", "space_group": "Pbam", "property": "Bader charges", "method": {"name": "r²SCAN, with Bader's analysis of the density", "program": "our DFT code", "known_error": "In our tests on over 100 crystals, our DFT code's and VASP's mean charges of an element differed by 0.01 e in the median, and by about 0.3 e at most, in perchlorates, where our DFT code's match a calculation with all the electrons."}, "notes": ["Sites are numbered by element in the order of the structure's list, and are given only where an element's atoms differ by 0.05 e or more.", "A Bader charge is not an oxidation state: in a salt it's usually smaller, and in an alloy it also counts how the atoms share the space.", "Our own script averages the atoms' charges, and gives any maximum of the density on a bond between two like atoms of a non-metal or metalloid to those atoms.", "Electrons between the atoms, as in an electride, count as an atom's unless the density has a maximum there.", "The values leave out spin–orbit coupling."], "values": {"mean_charges_e": {"Rh": -0.44, "Sn": 0.86, "Ge": 0.48}, "charges_of_unlike_sites_e": {"Rh1": -0.43, "Rh2": -0.42, "Rh3": -0.47}, "mean_basin_volumes_Å3": {"Rh": 16.2, "Sn": 14.5, "Ge": 12.4}}, "structure": {"cell": {"a": 5.579, "b": 10.625, "c": 4.13}, "sites": [["Rh", "2a", 0, 0, 0], ["Rh", "4g", 0.107, 0.2729, 0], ["Rh", "4h", 0.1707, 0.5991, 0.5], ["Sn", "4h", 0.1366, 0.8526, 0.5], ["Ge", "2c", 0, 0.5, 0]], "relaxed_in": "r²SCAN", "starting_structure": "a calculated one from the Alexandria database"}, "ground_state": {"method": "r²SCAN", "program": "our DFT code", "energy_above_hull_meV_per_atom": 0, "magnetic_order": "none"}, "run_times": {"this_property": ["Our DFT code, r²SCAN single point with Bader charges (16 atoms, 378 k-points): 23 s on 16 vCPUs (AMD EPYC)."]}}